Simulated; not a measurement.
{"formula": "V2RhPd8", "space_group": "C2/m", "property": "orbital make-up of the electronic states", "method": {"name": "r²SCAN, with Löwdin's projections of the states", "program": "our DFT code", "known_error": "In our tests on 61 crystals, our DFT code and VASP agreed within 0.05 eV on a centre and 1 point on a share nine times in ten, but another choice of orbitals often changes a share by 10 to 60% of itself, and typically moves a centre by 0.1 eV, or by 0.3 for an early metal's d and 0.7 for a metal's p."}, "notes": ["Our DFT code projects the states on free atoms' orbitals, made orthogonal by Löwdin's method, and our own script averages over energy, so counts and shares are approximate.", "A shell's centre is the mean energy of the middle 80% of its filled states, over all its element's atoms, and its marks are the means around their 10% and 90% points. Its count includes its share of the bonds, so a formally empty shell has one too.", "Energies are from the Fermi level, and states are counted down to −12 eV, or −17 for V 3d. A shell may have gaps between its marks, so its centre is a mean and needn't be a level. Weight in a distant band can pull a mark far out, and the centre too.", "Densities of states are of both spins, and are converged to about 5%, except beside narrow peaks and in dips. Those at the Fermi level are averaged over about 0.1 eV, so beside a steep edge they take in its tail.", "The rest of the states lies in shells that aren't named, such as most elements' outer s, or in no orbital, as between the atoms. Most metals' empty p shells aren't projected on, so their neighbours' counts and shares take in part of that weight.", "The remaining notes are on the crystal's structure and ground state.", "r²SCAN can give a metal moments that are too large, or that the real one lacks, and can choose the wrong order."], "values": {"filled_shells": {"V 3d": {"electrons_per_atom": 3.7, "centre_eV": -2.09, "lower_mark_eV": -4.7, "upper_mark_eV": -0.3}, "Rh 4d": {"electrons_per_atom": 8.3, "centre_eV": -2.1, "lower_mark_eV": -4.8, "upper_mark_eV": -0.4}, "Pd 4d": {"electrons_per_atom": 9.3, "centre_eV": -3.12, "lower_mark_eV": -5.0, "upper_mark_eV": -1.0}}, "states_at_the_fermi_level_per_eV_per_atom": 0.77, "mean_states_per_eV_per_atom_in_ranges_from_the_fermi_level": {"−1.5 to 0 eV": 1.23, "−0.3 to 0 eV": 1.06, "0 to 0.3 eV": 0.74, "0 to 1.5 eV": 0.81}, "shares_at_the_fermi_level_percent": {"Pd 4d": 44, "V 3d": 27, "Rh 4d": 17, "the rest": 12}, "states_at_the_fermi_level_per_eV_per_atom_of_its_element": {"V 3d": 1.16, "Rh 4d": 1.44, "Pd 4d": 0.46}}, "structure": {"cell": {"a": 13.866, "b": 3.903, "c": 6.168, "beta": 106.42}, "sites": [["V", "4i", 0.2759, 0, 0.3558], ["Rh", "2a", 0, 0, 0], ["Pd", "4i", 0.0977, 0, 0.4555], ["Pd", "4i", 0.1812, 0, 0.9134], ["Pd", "4i", 0.357, 0, 0.8008], ["Pd", "4i", 0.4531, 0, 0.2699]], "relaxed_in": "r²SCAN", "starting_structure": "a calculated one from the Alexandria database"}, "ground_state": {"method": "r²SCAN", "program": "our DFT code", "energy_above_hull_meV_per_atom": 81, "magnetic_order": "ferrimagnetic"}, "notes_on_the_results": {"notes": ["Within 1.5 eV of the Fermi level the density of states, per eV and atom and averaged over about 0.1 eV, is highest (1.42) at the lower end of that range. Within 1.5 eV of the Fermi level it is lowest (0.57) at +1.35 eV."]}, "run_times": {"this_property": ["Our DFT code, r²SCAN single point with density of states (11 atoms, 600 k-points, 3,564-point k-mesh for the density of states, spin-polarised): 6.8 min on 16 vCPUs (Intel Xeon)."]}}